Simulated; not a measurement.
{"material": "amorphous Si₄₅H₂₈N₂₇ at 1.981 g/cm³", "family": "covalent amorphous films", "design": {"base": "Si", "second": "H", "second_percent": 28, "third": "N", "third_percent": 27, "fourth": null, "fourth_percent": 0, "packing": 80}, "nominal_atomic_percent": {"H": 28.0, "N": 27.0, "Si": 45.0}, "method": "One cell of this glass, which learned potentials quenched from the melt and DFT then relaxed. One cell's values scatter about the glass's. Springs hindered gas molecules from forming while it was hot, and where there is Si they also hinder any O from bonding to C or H. The density is an input. So fast a quench leaves far more dangling bonds than a real film has, and the composition may really crystallise or unmix. VASP then calculated the cells in r²SCAN+rVV10 at one k-point, without spin. A cell counts as relaxed if no force is over 0.15 eV/Å. A learned potential proposes how the ions follow a strain or a field, and directions in which it slides are pinned. That can leave one cell's modulus a fifth too high. The moduli are Voigt's averages, an upper bound. Neighbours are counted within 0.4 Å of the sum of their covalent radii but not across four-membered rings, and their means are over the atoms other than hydrogen. The mean bond length averages each kind of bond's median, and leaves out bonds to hydrogen. The formation energy is from the elements' crystals and molecules, whose runs had their own cutoff and k-meshes, with no correction. The electrons' responses are plain r²SCAN's. The spectrum is of independent electrons on a finer mesh, with the empty bands raised by HSE06's shift. The index is at 633 nm, from ε∞ in a finite field, with that spectrum's dispersion. A defect's absorption can pull a cell's index below √ε∞.", "check_against_measurements": {"summary": "Against measurements on deposited films, at their measured densities, this method's mean error, and its root-mean-square error in a change, were: Young's modulus 15% high and 31% (9 cases, and 4 with no value); index 31% high and 76% (10 cases, and 7 with no value); dielectric constant κ 4% low and 23% (13 cases, and 1 with no value). Over amorphous materials of all sorts, they were 1% high and 2% for 50 bond lengths, and 1% high and 13% for 53 coordination numbers. The index did no better than predicting no change. No formation energy or thermal conductivity was compared.", "properties": {"Young's modulus": {"bar": "missed, with an error in a change of 31%, against a bar of 22% and 143% for predicting no change", "least_change_taken_as_resolved": "37%"}, "dielectric constant κ": {"bar": "missed, with an error in a change of 23%, against a bar of 15% and 40% for predicting no change", "least_change_taken_as_resolved": "27%"}, "mean bond length": {"bar": "missed, with an error in a change of 2.7% among films, against a bar of 2% and 22% for predicting no change", "least_change_taken_as_resolved": "4%"}, "mean coordination number": {"bar": "missed, with an error in a change of 13% (15% among films), against a bar of 10% and 69% for predicting no change", "least_change_taken_as_resolved": "17%"}}, "failed": {"refractive index": "an error in a change of 76%, against a bar of 3.5% and 18% for predicting no change"}}, "atoms_in_the_cell": {"H": 34, "N": 34, "Si": 55}, "density_g_per_cm3": 1.981, "youngs_modulus_gpa": 90.657, "mean_coordination": 3.573, "mean_bond_length_angstrom": 1.954, "formation_energy_ev_per_atom": -0.449, "pressure_gpa": -2.346, "bulk_modulus_gpa": 56.219, "shear_modulus_gpa": 36.815, "electronic_dielectric_constant": 5.089, "hse06_gap_between_levels_at_gamma_ev": 1.279, "failures": [], "structure_from_the_learned_potential": {"cubic_cell_side_angstrom": 11.988, "positions_angstrom": {"H": [[7.574, 7.327, 0.836], [0.94, 5.553, 8.539], [4.04, 5.551, 10.099], [7.028, 9.04, 11.101], [6.956, 2.482, 2.443], [0.918, 10.01, 11.082], [0.018, 7.538, 0.116], [2.063, 4.66, 11.964], [2.017, 7.141, 6.348], [3.0, 9.561, 6.4], [5.131, 5.182, 4.232], [6.04, 11.147, 7.182], [5.543, 3.726, 9.808], [2.706, 2.413, 0.522], [9.915, 4.069, 10.575], [4.327, 3.725, 1.302], [1.088, 5.198, 4.503], [4.577, 8.506, 8.386], [5.252, 7.763, 0.123], [0.269, 5.835, 10.928], [5.336, 4.416, 0.168], [7.19, 6.328, 10.644], [8.021, 3.472, 4.432], [7.952, 7.57, 3.372], [5.117, 7.005, 7.126], [0.211, 5.939, 2.732], [9.847, 10.49, 4.946], [7.367, 9.938, 4.451], [6.057, 3.256, 5.299], [8.009, 9.268, 6.286], [5.108, 8.703, 4.532], [2.978, 10.437, 10.781], [8.784, 6.269, 6.227], [7.781, 5.101, 1.557]], "N": [[8.16, 4.907, 0.63], [1.59, 7.593, 7.153], [10.68, 9.711, 0.43], [9.625, 0.223, 1.415], [7.173, 2.387, 11.404], [10.165, 2.298, 3.538], [10.81, 10.442, 9.601], [9.191, 5.597, 8.783], [3.777, 8.984, 8.792], [9.914, 2.672, 0.336], [9.821, 3.261, 6.222], [8.565, 7.932, 8.386], [11.717, 11.092, 2.832], [9.229, 9.731, 2.714], [4.495, 1.229, 11.084], [8.548, 2.761, 8.721], [11.287, 5.84, 6.605], [10.057, 5.158, 4.08], [10.55, 9.455, 7.061], [11.39, 7.666, 8.922], [7.894, 2.476, 2.063], [6.586, 0.774, 9.172], [10.324, 0.79, 7.746], [9.165, 0.652, 10.419], [7.789, 1.057, 6.558], [10.118, 7.195, 1.905], [8.411, 10.86, 8.292], [8.182, 0.248, 3.727], [11.287, 3.681, 8.451], [11.636, 0.291, 11.535], [9.583, 7.199, 11.138], [10.169, 7.89, 4.695], [1.179, 9.967, 8.344], [5.175, 3.614, 0.763]], "Si": [[7.145, 11.905, 7.786], [4.999, 0.068, 4.358], [9.791, 7.14, 9.418], [1.181, 0.192, 5.185], [9.321, 8.08, 3.153], [11.363, 4.003, 6.729], [9.746, 11.694, 9.057], [4.57, 9.774, 3.627], [0.679, 3.146, 9.435], [2.747, 11.793, 1.753], [1.364, 11.73, 8.545], [3.013, 3.257, 5.873], [0.654, 10.158, 4.069], [9.481, 3.534, 4.527], [5.59, 2.053, 0.183], [3.335, 0.942, 5.723], [4.526, 4.546, 9.114], [10.233, 6.327, 5.358], [10.781, 9.426, 5.35], [11.839, 2.601, 3.018], [2.839, 1.12, 11.773], [10.376, 10.681, 1.846], [5.087, 4.374, 5.485], [5.909, 10.379, 1.79], [4.962, 0.309, 9.669], [7.822, 1.696, 9.965], [10.622, 7.939, 0.389], [5.002, 0.539, 2.022], [8.839, 9.389, 7.491], [10.086, 0.983, 11.887], [8.08, 6.383, 7.732], [11.973, 0.907, 7.114], [10.774, 5.623, 2.441], [0.896, 0.981, 10.453], [8.256, 3.187, 0.552], [2.492, 9.554, 2.653], [9.716, 4.002, 9.145], [9.025, 1.312, 2.651], [2.441, 9.028, 7.665], [4.253, 10.051, 10.117], [2.772, 3.149, 8.246], [11.555, 9.368, 8.458], [11.188, 3.736, 1.042], [11.553, 10.563, 11.185], [8.119, 6.442, 11.789], [5.692, 9.138, 11.748], [5.725, 5.665, 7.383], [0.938, 3.768, 4.904], [7.796, 10.576, 3.179], [0.301, 6.647, 7.815], [0.709, 4.492, 11.373], [0.806, 0.515, 2.894], [9.15, 1.992, 7.243], [7.161, 0.602, 5.041], [3.376, 0.852, 8.054]]}}, "structure_relaxed_by_dft": {"cubic_cell_side_angstrom": 11.988, "positions_angstrom": {"H": [[7.557, 7.34, 0.759], [0.949, 5.583, 8.575], [4.024, 5.618, 10.045], [7.044, 9.084, 11.085], [6.959, 2.534, 2.479], [0.936, 10.021, 11.078], [0.026, 7.546, 0.089], [2.012, 4.715, 0.018], [2.032, 7.294, 6.326], [3.065, 9.645, 6.439], [5.18, 5.084, 4.209], [5.958, 11.045, 7.244], [5.545, 3.774, 9.844], [2.669, 2.429, 0.59], [9.959, 3.995, 10.539], [4.371, 3.804, 1.372], [1.007, 5.262, 4.52], [4.569, 8.508, 8.517], [5.291, 7.795, 0.151], [0.229, 5.896, 10.918], [5.353, 4.485, 0.203], [7.202, 6.289, 10.58], [8.035, 3.531, 4.484], [7.886, 7.556, 3.269], [5.169, 6.994, 7.098], [0.233, 5.915, 2.653], [9.898, 10.526, 4.895], [7.373, 9.909, 4.454], [6.016, 3.165, 5.369], [8.001, 9.275, 6.259], [5.125, 8.791, 4.513], [2.976, 10.459, 10.897], [8.719, 6.21, 6.204], [7.914, 5.153, 1.583]], "N": [[8.156, 4.918, 0.619], [1.712, 7.637, 7.229], [10.668, 9.709, 0.41], [9.62, 0.233, 1.42], [7.148, 2.398, 11.409], [10.167, 2.321, 3.509], [10.807, 10.434, 9.602], [9.261, 5.564, 8.747], [3.79, 9.067, 8.861], [9.896, 2.674, 0.326], [9.841, 3.071, 6.209], [8.612, 7.883, 8.338], [11.718, 11.067, 2.806], [9.194, 9.732, 2.669], [4.451, 1.294, 11.085], [8.533, 2.729, 8.707], [11.411, 6.117, 6.528], [10.104, 5.165, 4.085], [10.548, 9.491, 7.042], [11.441, 7.706, 8.941], [7.882, 2.479, 2.067], [6.559, 0.746, 9.203], [10.233, 0.692, 7.741], [9.136, 0.639, 10.429], [7.684, 0.97, 6.587], [10.126, 7.195, 1.895], [8.359, 10.792, 8.342], [8.175, 0.246, 3.754], [11.334, 3.589, 8.443], [11.624, 0.302, 11.523], [9.593, 7.188, 11.112], [10.078, 7.913, 4.652], [1.183, 10.047, 8.314], [5.171, 3.665, 0.771]], "Si": [[7.076, 11.816, 7.829], [4.96, 0.119, 4.366], [9.845, 7.124, 9.386], [1.152, 0.087, 5.188], [9.266, 8.077, 3.11], [11.544, 3.174, 6.742], [9.702, 11.646, 9.076], [4.547, 9.815, 3.583], [0.705, 3.177, 9.499], [2.726, 11.777, 1.77], [1.333, 11.802, 8.535], [2.971, 3.286, 5.869], [0.671, 10.099, 4.029], [9.512, 3.54, 4.553], [5.554, 2.105, 0.188], [3.273, 0.948, 5.73], [4.549, 4.588, 9.104], [10.383, 6.375, 5.32], [10.77, 9.41, 5.318], [11.845, 2.599, 2.983], [2.819, 1.14, 11.831], [10.363, 10.681, 1.831], [5.092, 4.337, 5.498], [5.926, 10.435, 1.783], [4.924, 0.337, 9.702], [7.797, 1.691, 9.971], [10.622, 7.933, 0.365], [4.97, 0.573, 2.024], [8.832, 9.364, 7.476], [10.068, 0.981, 11.885], [8.146, 6.329, 7.681], [11.867, 0.866, 7.056], [10.775, 5.622, 2.439], [0.906, 0.999, 10.477], [8.236, 3.196, 0.557], [2.5, 9.485, 2.56], [9.757, 3.959, 9.094], [9.015, 1.316, 2.664], [2.489, 9.101, 7.7], [4.243, 10.104, 10.199], [2.786, 3.176, 8.274], [11.567, 9.385, 8.438], [11.152, 3.745, 1.031], [11.559, 10.563, 11.176], [8.121, 6.431, 11.735], [5.72, 9.172, 11.771], [5.788, 5.654, 7.364], [0.91, 3.826, 4.864], [7.786, 10.581, 3.194], [0.359, 6.686, 7.794], [0.666, 4.563, 11.387], [0.796, 0.501, 2.925], [9.055, 1.894, 7.235], [7.091, 0.619, 5.026], [3.37, 0.873, 8.062]]}}, "run_times": ["melt and quenches on learned NEPs in LAMMPS, and an anneal on PET-MAD-S 1.6, 6 runs (123 to 124 atoms): 3,833 to 6,238 s each on 4 vCPUs (AMD EPYC, Intel Xeon).", "r²SCAN+rVV10 relaxation in VASP, 6 runs (123 to 124 atoms): 615 to 3,962 s each on 16 vCPUs (AMD EPYC, Intel Xeon).", "r²SCAN response to a field in VASP, 2 runs (123 to 124 atoms): 1,957 to 2,112 s each on 16 vCPUs (AMD EPYC).", "r²SCAN+rVV10 force constants in VASP, 2 runs (123 to 124 atoms): 532 to 1,060 s each on 16 vCPUs (AMD EPYC, Intel Xeon).", "r²SCAN+rVV10 elastic constants in VASP, 5 runs (123 to 124 atoms): 1,222 to 1,596 s each on 16 vCPUs (AMD EPYC, Intel Xeon).", "HSE06 levels in VASP, 3 runs (123 to 124 atoms): 124 to 145 s each on 16 vCPUs (AMD EPYC, Intel Xeon).", "r²SCAN optical spectrum in VASP, 3 runs (123 to 124 atoms): 456 to 662 s each on 16 vCPUs (AMD EPYC, Intel Xeon).", "r²SCAN response to a field in VASP (again, by damped steps, as the Born charges had missed their sum rule) (123 atoms): 3,498 s on 16 vCPUs (AMD EPYC).", "r²SCAN response to a field in VASP, with no result: 115 s on 16 vCPUs (AMD EPYC)."]}